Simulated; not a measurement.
{"formula": "ZrTiFe2", "space_group": "Fm-3m", "property": "optical response and colour of a metal", "method": {"name": "r²SCAN", "program": "dft", "known_error": "In our tests on 21 metals, its reflectance near 633 nm missed the measured one by 4 percentage points in the median, but by 19 to 28 in copper, TiN and AuAl₂, and in an earlier test by 38 in VN."}, "notes": ["The spectrum is that of independent particles, without local fields or spin–orbit coupling. The free electrons' damping isn't calculated, but taken as 0.1 eV. The transitions between bands are smeared by 0.1 eV, and their lifetimes, which would smooth peaks and dips, are left out.", "A reflectance is a flat surface's at normal incidence, and the colour is that of its mirror reflection in daylight. They and ε are means over polarisations. The film is free-standing and has that mean ε, and the sunlight is AM1.5G. The sphere is far smaller than the wavelength, and a value for a range is a mean over photon energy.", "These are the figures of the magnetic order that is given, and can change much with that order. The plasma energy and colour can be far off if the moments are false.", "The lowest plasmon is taken as the first energy at which ε₁ rises through zero with an ε₂ under 2, or under 5 if that zero is sharp. The strongest peak of energy loss can lie far higher. Over 8 eV ε₁ often grazes zero, so the plasmon can be many eV wide, and another zero could have counted. Its energy hasn't been tested against measurement.", "The remaining notes are on the crystal's structure and ground state.", "r²SCAN puts the magnetic metals Cr, Fe and Co too low in energy beside many of their compounds, so one that has been made can seem unstable, most of all where that element is among its competing phases.", "r²SCAN can give a metal moments that are too large, or that the real one lacks, and can choose the wrong order."], "values": {"unscreened_plasma_energy_of_free_electrons_eV": 5.61, "lowest_plasmon_eV": 14.78, "interband_onset_eV": null, "reflectance_percent": {"450 nm": 51, "550 nm": 52, "633 nm": 50, "650 nm": 50}, "permittivity_at_633_nm": {"ε1": 3.3, "ε2": 19}, "interband_ε2": {"0.5 eV": 42, "0.75 eV": 20, "1 eV": 20, "1.25 eV": 20, "1.5 eV": 19, "2 eV": 19, "3 eV": 15, "5 eV": 11}, "colour_CIELAB": {"L*": 77, "a*": -1, "b*": 0, "C*": 1}, "sunlight_absorbed_by_an_opaque_piece_percent": 42, "daylight_through_a_10_nm_film_percent": 23, "absorption_of_a_small_sphere_in_water_um2_per_um3": {"400 to 700 nm": 14, "700 to 1350 nm": 6.5}, "mean_interband_ε2_from_800_to_2500_nm": 22}, "structure": {"cell": {"a": 6.238}, "sites": [["Zr", "4a", 0, 0, 0], ["Ti", "4b", 0.5, 0.5, 0.5], ["Fe", "8c", 0.25, 0.25, 0.25]], "relaxed_in": "r²SCAN", "starting_structure": "a calculated one from the Alexandria database"}, "ground_state": {"method": "r²SCAN", "program": "dft", "energy_above_hull_meV_per_atom": 105, "magnetic_order": "ferrimagnetic"}, "notes_on_the_results": {"notes": ["The mean ε₁ first rises through zero at 1.49 eV, but with an ε₂ of 20 that is too damped to count as a plasmon. The lowest zero that is sharp, or has little loss, is the plasmon at 14.78 eV.", "Up to 8 eV, the mean ε₂ of the transitions between bands has a local peak of 17 at 4.1 eV. It is already over 1 at 0.3 eV, the lowest energy that is looked at, so no onset is given. A clear window, in which it stays under 1 just above the plasmon, is looked for only where the plasmon lies under 5 eV.", "Between 0.5 and 5 eV, a small sphere of it in water absorbs with its most prominent peak at 3.68 eV, where its cross-section for each volume is 28 μm² per μm³ and ε is 0.74 + 13i. By 5 eV that cross-section has risen further, to 47. The sphere's plasmon needs ε₁ near −3.5 and a small ε₂."]}, "run_times": {"this_property": ["r²SCAN single point with independent-particle optics (4 atoms, 3,456 k-points, 70 bands, k·p interpolation between the k-points, spin-polarised): 59 s on 4 vCPUs (AMD EPYC)."]}}